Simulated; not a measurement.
{"formula": "C5H9ClN6O2", "space_group": "P2_1", "property": "band gap", "method": {"name": "HSE06, without phonons or spin–orbit coupling, but for the values that name the coupling", "program": "dft", "known_error": ""}, "notes": ["HSE06's band edges were sought on its k-mesh, at points where the ground state's bands lie at or near their edges, and where its own levels pointed to a narrower gap. So a place that symmetry doesn't fix is usually taken from those bands, and is only rough.", "Coordinates of k are in the reciprocal axes of the conventional cell."], "values": {"band_gap_eV": 3.79, "gap_type": "indirect", "valence_top_at": "Γ", "conduction_bottom_at": "zone-boundary point k = (0, 0, 0.5)", "least_direct_gap_eV": 3.85, "least_direct_gap_at": "near k = (0.01, 0, −0.25)", "band_gap_with_spin_orbit_eV": 3.79}, "structure": {"cell": {"a": 5.772, "b": 11.141, "c": 7.783, "beta": 113.3}, "sites": [["C", "2a", 0.0448, 0, 0.4393], ["C", "2a", 0.105, 0.1864, 0.7864], ["C", "2a", 0.201, 0.1082, 0.5095], ["C", "2a", 0.2256, 0.1899, 0.6561], ["C", "2a", 0.3086, 0.5111, 0.0974], ["H", "2a", 0.0691, 0.9666, 0.3158], ["H", "2a", 0.0986, 0.93, 0.5464], ["H", "2a", 0.1492, 0.2584, 0.8897], ["H", "2a", 0.1534, 0.5211, 0.5962], ["H", "2a", 0.1276, 0.6718, 0.0042], ["H", "2a", 0.2144, 0.4032, 0.2668], ["H", "2a", 0.4101, 0.5966, 0.907], ["H", "2a", 0.4714, 0.3548, 0.2155], ["H", "2a", 0.4475, 0.9558, 0.0148], ["O", "2a", 0.3976, 0.1178, 0.2968], ["O", "2a", 0.4726, 0.2583, 0.5327], ["N", "2a", 0.0424, 0.5985, 0.2205], ["N", "2a", 0.1453, 0.5993, 0.0928], ["N", "2a", 0.3498, 0.1483, 0.43], ["N", "2a", 0.3436, 0.419, 0.2116], ["N", "2a", 0.3856, 0.2769, 0.6673], ["N", "2a", 0.4302, 0.5214, 0.985], ["Cl", "2a", 0.1888, 0.7932, 0.8293]], "relaxed_in": "r²SCAN+rVV10", "starting_structure": "a measured one from the Crystallography Open Database"}, "ground_state": {"method": "r²SCAN+rVV10", "program": "dft", "energy_above_hull_meV_per_atom": 369, "band_gap_eV": 2.91, "magnetic_order": "none"}, "notes_on_the_results": {"notes": ["Spin–orbit coupling doesn't change the gap in r²SCAN on this structure, and so is taken not to change HSE06's."]}, "run_times": {"this_property": ["HSE06 single point with band energies (46 atoms, 24 k-points, bands at 5 k-points): 38 s on 16 vCPUs (AMD EPYC).", "r²SCAN single point, 2 runs (46 atoms): 7 s (24 k-points) and 15 s (90 k-points) on 16 vCPUs (AMD EPYC).", "r²SCAN single point with band energies, 2 runs (46 atoms, 24 k-points): 16 s (bands at 35 k-points) and 23 s (bands at 73 k-points) on 16 vCPUs (AMD EPYC).", "r²SCAN+SOC single point with band energies (46 atoms, 24 k-points, with a search for the band edges over many further k-points): 94 s on 16 vCPUs (AMD EPYC).", "Together these used 51 vCPU-minutes.", "Of these, the runs added for a study of the band edges with spin–orbit coupling (methods run: r²SCAN, r²SCAN+SOC) used 41 vCPU-minutes.", "A calculation may also rest on runs that weren't added for it."]}}